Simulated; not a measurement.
{"formula": "YV6Sn2Ge4", "space_group": "P6/mmm", "property": "optical response and colour of a metal", "method": {"name": "r²SCAN", "program": "dft", "known_error": "In our tests on 21 metals, its reflectance near 633 nm missed the measured one by 4 percentage points in the median, but by 19 to 28 in copper, TiN and AuAl₂, and in an earlier test by 38 in VN."}, "notes": ["The spectrum is that of independent particles, without local fields or spin–orbit coupling. The free electrons' damping isn't calculated, but taken as 0.1 eV. The transitions between bands are smeared by 0.1 eV, and their lifetimes, which would smooth peaks and dips, are left out.", "A reflectance is a flat surface's at normal incidence, and the colour is that of its mirror reflection in daylight. They and ε are means over polarisations. The film is free-standing and has that mean ε, and the sunlight is AM1.5G. The sphere is far smaller than the wavelength, and a value for a range is a mean over photon energy. The dip is the lowest clear local minimum from 390 to 750 nm, and its place is only rough.", "The lowest plasmon is taken as the first energy at which ε₁ rises through zero with an ε₂ under 2, or under 5 if that zero is sharp. The strongest peak of energy loss can lie far higher. Over 8 eV ε₁ often grazes zero, so the plasmon can be many eV wide, and another zero could have counted. Its energy hasn't been tested against measurement.", "The remaining notes are on the crystal's structure and ground state.", "r²SCAN puts grey tin, the reference for Sn, about 0.1 eV per atom too far below white tin, the metal (against the real difference in Mehl et al., arXiv:2010.07168). So a metal's formation energy can be about 0.1 eV too high for each Sn atom, as our fit to measured intermetallics also finds, with a wide scatter. That changes its energy above the hull only where elemental Sn is a competing phase."], "structure": {"cell": {"a": 5.34, "c": 8.587}, "sites": [["Y", "1a", 0, 0, 0], ["V", "6i", 0.5, 0, 0.248], ["Sn", "2e", 0, 0, 0.3384], ["Ge", "2c", "1/3", "2/3", 0], ["Ge", "2d", "1/3", "2/3", 0.5]], "relaxed_in": "r²SCAN", "starting_structure": "a calculated one from the Open Quantum Materials Database"}, "values": {"unscreened_plasma_energy_of_free_electrons_eV": 2.24, "least_unscreened_plasma_energy_over_polarisations_eV": 1.51, "polarisation_of_plasmon_and_onset": "across c", "lowest_plasmon_eV": 18.14, "interband_onset_eV": null, "reflectance_percent": {"450 nm": 44, "550 nm": 45, "633 nm": 47, "650 nm": 48}, "permittivity_at_633_nm": {"ε1": 3.4, "ε2": 16}, "dip_in_reflectance": {"wavelength_nm": 420, "reflectance_percent": 42}, "interband_ε2": {"0.5 eV": 70, "0.75 eV": 56, "1 eV": 41, "1.25 eV": 31, "1.5 eV": 22, "2 eV": 16, "3 eV": 13, "5 eV": 15}, "colour_CIELAB": {"L*": 73, "a*": 1, "b*": 1, "C*": 2}, "sunlight_absorbed_by_an_opaque_piece_percent": 47, "daylight_through_a_10_nm_film_percent": 29, "width_of_hyperbolic_range_eV": 0.0, "absorption_of_a_small_sphere_in_water_um2_per_um3": {"400 to 700 nm": 13, "700 to 1350 nm": 5.5}, "mean_interband_ε2_from_800_to_2500_nm": 42}, "ground_state": {"method": "r²SCAN", "program": "dft", "energy_above_hull_meV_per_atom": 69, "magnetic_order": "none"}, "notes_on_the_results": {"notes": ["The free electrons' plasma energy is 2.24 eV (2.5 across c and 1.5 along c). The plasmon is given for light polarised across c, where the crystal conducts best. That polarisation's ε₁ first rises through zero at 0.28 eV, but with an ε₂ of 87 that is too damped to count as a plasmon. The lowest zero that is sharp, or has little loss, is the plasmon at 18.14 eV.", "Up to 8 eV, the mean ε₂ of the transitions between bands has a local peak of 17 at 4.4 eV. For light polarised across c, the ε₂ of the transitions between bands is already over 1 at 0.3 eV, the lowest energy that is looked at, so no onset is given. A clear window, in which it stays under 1 just above the plasmon, is looked for only where the plasmon lies under 5 eV.", "At 633 nm, depending on the polarisation, it reflects 45% across c and 51% along c, a contrast of 5 points by the unrounded values.", "The absorption of a small sphere of it in water has no strong, clear peak between 0.5 and 5 eV, but rises to 35 μm² per μm³ by 5 eV. The sphere's plasmon needs ε₁ near −3.5 and a small ε₂.", "From 0.71 eV to 1.29 eV, ε₁ is negative for one polarisation and positive for another, and that is the widest of several such stretches. But to count as hyperbolic it has to be larger in size than ε₂ in both, and no such range is 0.05 eV wide. Within that stretch it comes nearest at 0.80 eV, where ε is −7.0 + 54i across c and 21 + 45i along c."]}, "run_times": {"this_property": ["r²SCAN single point with independent-particle optics (13 atoms, 320 k-points, 186 bands, k·p interpolation between the k-points): 2.7 min on 4 vCPUs (Intel Xeon)."]}}